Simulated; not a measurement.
{"formula": "KTlRuO4", "space_group": "P-1", "property": "Mössbauer parameters", "of": {"nucleus": "99Ru"}, "method": {"name": "r²SCAN+rVV10", "program": "dft", "known_error": "In our tests its isomer shifts missed 11 measured ones by 0.06 mm/s on average, of a range of 1.9."}, "notes": ["The parameters are for atoms at rest. Velocities are for the γ ray of 89.4 keV. The coupling is eQVzz, for the excited level's tabulated quadrupole moment Q of +231 mb (Stone, IAEA, INDC(NDS)-0833, 2021).", "The hyperfine field rests on the calculated magnetic order, leaves out its orbital and dipolar parts, which can be as large, and isn't given as a value. In our tests on two oxides, with parallel spins, it was 0.9 and 2.9 times the measured one.", "The isomer shift is against Ru metal, from the density at the nucleus by a straight line that is fitted to the measured shifts of 11 sites. Four of those are complex ions, which we calculated in salts of our own choice. We haven't compared this nucleus's calculated couplings with measured ones.", "Spin–orbit coupling is left out, which can move the gradients at and beside Tl. In our tests it moved some heavy elements' by next to nothing, and Bi's in Bi₂Se₃ by over half.", "The gradients are those of the magnetic state, whose order, uneven filling of the orbitals or slight distortion can give a site a gradient or an asymmetry that the structure's symmetry forbids.", "The gradient at Ru depends on how its open d shell is filled, which spin–orbit coupling, left out here, can change. In our tests on four salts of Fe with nearly degenerate d orbitals, the splittings were mostly 1.6 to 3 times too large.", "The remaining notes are on the crystal's structure and ground state.", "Without a U, the gap in r²SCAN+rVV10 of a compound with moments on an open d shell can be several times too narrow.", "The magnetic orders were compared without spin–orbit coupling, which is strong on Ru, and can change which is lowest.", "r²SCAN+rVV10 can choose the wrong magnetic order, or give one to a crystal that really has none."], "caution": "The crystal's structure or ground state is in some doubt; see the notes after the results.", "structure": {"cell": {"a": 5.878, "b": 6.726, "c": 7.025, "alpha": 100.94, "beta": 114.12, "gamma": 105.05}, "sites": [["K", "2i", 0.0838, 0.2623, 0.3662], ["Tl", "2i", 0.3944, 0.2554, 0.019], ["Ru", "2i", 0.2588, 0.7848, 0.3139], ["O", "2i", 0.0681, 0.392, 0.7356], ["O", "2i", 0.1328, 0.8738, 0.0854], ["O", "2i", 0.3447, 0.9701, 0.5804], ["O", "2i", 0.4047, 0.5874, 0.2971]], "relaxed_in": "r²SCAN+rVV10", "starting_structure": "a calculated one from the Alexandria database"}, "values": {"sites": {"Ru": {"isomer_shift_mm_per_s": 0.38, "quadrupole_coupling_mm_per_s": -0.85, "Vzz_1e21_V_per_m2": -11.0, "asymmetry": 0.32, "Vzz_axis": "towards a neighbouring O", "contact_hyperfine_field_T": null}}}, "ground_state": {"method": "r²SCAN+rVV10", "program": "dft", "energy_above_hull_meV_per_atom": 52, "magnetic_order": "antiferromagnetic"}, "notes_on_the_results": {"notes": ["At Ru the calculation gives a contact hyperfine field of size 31.2 T.", "By Löwdin's projections, Ru's d orbitals hold 5.99 electrons, and dxy + dx²−y² − (dxz + dyz)/2 − dz² is −0.30, with z along the axis of Vzz. These counts move charge from anions to cations, so they compare only between sites with like neighbours, and to about 0.03 electron. A positive imbalance makes Vzz more positive, but uneven p orbitals, which aren't counted, often outweigh it.", "The remaining notes are on the crystal's structure and ground state.", "The crystal's relaxation began in space group P2_1/m with 14 atoms in the primitive cell, and didn't keep that symmetry.", "The pattern of the opposed spins is in doubt, since the order that was lowest in rougher runs seems to lack a change of structure by which the ground state gained."]}, "run_times": {"this_property": ["r²SCAN+rVV10 single point with electric field gradients (28 atoms, 100 k-points, spin-polarised): 3.1 min on 16 vCPUs (Intel Xeon).", "r²SCAN+rVV10 single point (28 atoms, 100 k-points, spin-polarised): 4.6 min on 16 vCPUs (Intel Xeon).", "Together these used 2.1 vCPU-hours."]}}